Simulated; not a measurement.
{"formula": "Hf2TiC2", "space_group": "Pmmn", "property": "relaxed structure and formation energy", "method": {"name": "r²SCAN", "program": "dft", "known_error": "On alloys and other crystals with few anions or none in our tests, it missed measured formation enthalpies by 0.05 eV per atom and volumes by 1.5% on average. Its competing phases and elements may have used any of our builds. Put on one zero, their energies agreed within 0.13 meV per atom in nine of ten, but about one magnetic run in fifty ended in another state."}, "notes": ["A learned potential took the relaxation's first steps, and DFT finished it. No distortion of lower symmetry was looked for, except any that an order of spins or orbitals brings, so the crystal may be unstable against one.", "The values with spin–orbit coupling rest on a further run, with no atom moved and the spins started along c. All the others leave it out.", "The hull is built from a list of measured and predicted phases of these elements, in the same method. Most of those were relaxed by a learned potential and then loosely by DFT, which in a few left the potential's cell as it was.", "In our tests the cohesive energies of 22 transition metals missed by 0.4 eV per atom on average, and a compound carries its elements' errors in proportion.", "The states at the Fermi level are averaged over about 0.1 eV.", "A label such as Hf1 counts that element's sites, in the structure's order.", "The formation energy is relative to hcp Hf, ω-Ti (lower in r²SCAN than its usual form) and graphite.", "Our list of phases has no other structure of this formula, so none was compared."], "caution": "Some of these results are doubtful; see the notes after them.", "structure": {"origin_choice": 2, "cell": {"a": 3.222, "b": 4.605, "c": 9.459}, "sites": [["Hf", "2a", 0.25, 0.25, 0.0855], ["Hf", "2a", 0.25, 0.25, 0.75], ["Ti", "2a", 0.25, 0.25, 0.4131], ["C", "2b", 0.25, 0.75, 0.0887], ["C", "2b", 0.25, 0.75, 0.7295]], "relaxed_in": "r²SCAN", "before_relaxation": {"source": "a calculated one from the Alexandria database", "space_group": "Pmmn", "origin_choice": 2, "cell": {"a": 3.227, "b": 4.625, "c": 9.452}, "sites": [["Hf", "2a", 0.25, 0.25, 0.0855], ["Hf", "2a", 0.25, 0.25, 0.7485], ["Ti", "2a", 0.25, 0.25, 0.4136], ["C", "2b", 0.25, 0.75, 0.0892], ["C", "2b", 0.25, 0.75, 0.7288]]}}, "values": {"formation_energy_eV_per_atom": -0.828, "energy_above_hull_meV_per_atom": 93, "cohesive_energy_eV_per_atom": 7.36, "band_gap_eV": 0.0, "states_at_fermi_level_per_eV_per_atom": 0.39, "unenhanced_sommerfeld_coefficient_mJ_per_K2_per_mol_of_atoms": 0.91, "density_g_per_cm3": 10.15, "volume_Å3_per_atom": 14.03, "magnetic_order": "antiferromagnetic", "kind_of_order_is_decided_in_this_method": false, "net_moment_μB_per_formula_unit": 0.0, "formation_energy_with_spin_orbit_eV_per_atom": -0.829, "band_gap_with_spin_orbit_eV": 0.0, "states_at_fermi_level_with_spin_orbit_per_eV_per_atom": 0.39, "dimensions_of_bonding": 3, "is_polar": false, "nearest_neighbours_Å": {"Ti–C": 2.1, "Hf–C": 2.22}, "neighbours": {"Hf1": "6 C (4 at 2.30 and 2 at 2.38 Å), 1 Ti at 3.10 Å and 11 Hf at 3.17 to 3.24 Å [HfC₆ octahedron, angles 85 to 93°]", "Hf2": "4 C (2 at 2.22 and 2 at 2.31 Å), 7 Hf (1 at 3.17, 4 at 3.21 and 2 at 3.22 Å) and 5 Ti (1 at 3.19 and 4 at 3.21 Å)", "Ti": "2 C at 2.10 Å (100° apart), 6 Hf (1 at 3.10, 1 at 3.19 and 4 at 3.21 Å) and 6 Ti (2 at 3.22 and 4 at 3.26 Å)", "C1": "6 Hf (2 at 2.22 and 4 at 2.30 Å)", "C2": "2 Ti at 2.10 Å and 4 Hf (2 at 2.31 and 2 at 2.38 Å)"}, "lowest_mixture_of_other_formulas": [{"formula": "Hf3C2", "space_group": "Fddd", "share_of_atoms": 0.667, "formation_energy_eV_per_atom": -0.929, "structure_is_from": "Alexandria"}, {"formula": "Ti3C2", "space_group": "Fddd", "share_of_atoms": 0.333, "formation_energy_eV_per_atom": -0.903, "structure_is_from": "Alexandria"}], "energy_above_that_mixture_meV_per_atom": 93}, "notes_on_the_results": {"notes": ["Through its 6 C, Hf1 shares edges with 11 Hf, and corners with 4 Hf (Hf–C–Hf 178°). Through its 4 C, Hf2 shares edges with 5 Hf, and corners with 6 Hf (Hf–C–Hf 93 to 178°). That count leaves out Ti.", "The magnetic order is undecided, since the lowest states are too close to rank with confidence. DFT often gives a metal weak moments that the real one lacks, so this one's may not be real."]}, "run_times": {"relaxation_and_ground_state": ["The learned potential PET-MAD, first guess at the structure, which DFT may not use (10 atoms): 9 s on 4 vCPUs (AMD EPYC).", "r²SCAN single point, 7 runs (10 atoms): from 11 s (240 k-points, light settings) to 56 s (240 k-points, spin-polarised, light settings) on 4 vCPUs (AMD EPYC), summing to 2.8 min.", "r²SCAN single point, 7 runs (spin-polarised): from 18 s (10 atoms, 640 k-points) to 38 s (20 atoms, 126 k-points, light settings) on 16 vCPUs (AMD EPYC), summing to 3.2 min.", "r²SCAN relaxation, 2 runs (spin-polarised): 18 s (10 atoms, 270 k-points, 5 steps) and 38 s (20 atoms, 320 k-points, 3 steps) on 16 vCPUs (AMD EPYC).", "r²SCAN single point with band energies (20 atoms, 320 k-points, bands at 186 k-points, spin-polarised): 37 s on 16 vCPUs (AMD EPYC).", "r²SCAN single point with density of states (20 atoms, 70 k-points, 560-point k-mesh for the density of states, spin-polarised): 31 s on 16 vCPUs (AMD EPYC).", "r²SCAN+SOC single point with density of states (20 atoms, 70 k-points, 560-point k-mesh for the density of states): 2.2 min on 16 vCPUs (AMD EPYC).", "Together these used 2.2 vCPU-hours."]}}